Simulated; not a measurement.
{"formula": "Y0.5La0.5B6", "space_group": "Pm-3m", "property": "random alloy", "of": {"alloy": "Y1-xLaxB6", "x": 0.5}, "method": {"name": "r²SCAN on a special quasirandom cell of 112 atoms, at 0 K and without the entropy of mixing", "program": "The DFT code, and icet 4.0 for the arrangement", "known_error": "We have no test on such alloys, and in our tests on eight alloys of two metals, the mixing energy missed the measured or fitted one by 17 meV per atom on average, and by 48 in Cu–Au."}, "notes": ["In our tests two codes' mixing energies differed by up to 1.3 meV per atom, which here would be 0.04 eV in the interaction parameter.", "Neither end member was found to have moments, and the cell was calculated without spin.", "The distances are means over each shared site's 24 nearest atoms."], "structure": {"cell": {"a": 4.122}, "sites": [[{"Y": 0.5, "La": 0.5}, "1a", 0, 0, 0], ["B", "6f", 0.1995, 0.5, 0.5]], "relaxed_in": "r²SCAN", "starting_structure": "one between the relaxed YB6 and LaB6, both begun in the structure of YB6, which is a calculated one from the Materials Project"}, "values": {"mixing_energy_meV_per_atom": 1.5, "interaction_parameter_eV_per_shared_site": 0.043, "formation_energy_eV_per_atom": -0.544, "density_g_per_cm3": 4.24, "volume_Å3_per_atom": 10.0, "volume_above_vegards_law_percent": 0.0, "mean_nearest_neighbour_distances_Å": {"Y–B": 3.02, "La–B": 3.03}}, "ground_state": {"method": "r²SCAN", "program": "dft", "energy_above_hull_meV_per_atom": 8}, "notes_on_the_results": {"notes": ["Among measured and predicted phases the hull is of LaB6 (Pm-3m), YB4 (P4/mbm) and YB12 (Fm-3m), and lies 6 meV per atom below the end members in this structure, from which the mixing energy is taken.", "The mixing energy takes the end members on the cell's own k-points, and would be 1.8 meV per atom with them on their usual meshes. In our tests on small cells of metals, the k-points left errors of up to 4 meV per atom in the mixing energy.", "The structure is the supercell's average, in YB6's symmetry, and the atoms lie up to 0.02 Å from its sites. A learned potential took the relaxation's first steps, and DFT finished it.", "The formation energy is relative to double hcp La, hcp Y (ferromagnetic in r²SCAN, unlike the real metal; the moments lower that metal by about 40 meV per Y atom) and α-rhombohedral B.", "Another structure of this formula, one built by analogy with a form of LaGdB₁₂, in space group P4/mmm, lies 1 meV per atom below the crystal, which counts as a tie, and has nearly the same volume."]}, "run_times": {"this_property": ["r²SCAN single point, 4 runs (7 atoms): from 3 s (500 k-points, light settings) to 4 s (500 k-points, spin-polarised, light settings) on 4 vCPUs (AMD EPYC), summing to 15 s.", "r²SCAN relaxation (7 atoms, 9×9×9 k-mesh, 6 steps): 5 s on 4 vCPUs (AMD EPYC).", "r²SCAN single point with band energies (7 atoms, 686 k-points, bands at 140 k-points): 4 s on 4 vCPUs (AMD EPYC).", "The learned potential PET-MAD, first guess at the structure, which DFT may not use (7 atoms): 13 s on 4 vCPUs (AMD EPYC).", "r²SCAN single point, 6 runs (7 atoms): from 4 s (128 k-points, spin-polarised) to 6 s (12×12×12 k-mesh) on 4 vCPUs (AMD EPYC), summing to 29 s.", "r²SCAN single point (112 atoms, 108 k-points): 3.3 min on 16 vCPUs (AMD EPYC).", "r²SCAN relaxation (7 atoms, 500 k-points, 6 steps): 6 s on 4 vCPUs (AMD EPYC).", "r²SCAN relaxation (112 atoms, 60 k-points, 4 steps): 2.9 min on 16 vCPUs (AMD EPYC).", "r²SCAN single point with band energies (7 atoms, 686 k-points, bands at 118 k-points): 7 s on 4 vCPUs (AMD EPYC).", "The learned potential PET-MAD, relaxations of the shaken end members, with the choice of their supercell (112 atoms): 68 s on 4 vCPUs (AMD EPYC).", "icet and the learned potential PET-MAD, search for a special quasirandom structure, and its relaxation to start DFT from (112 atoms): 68 s on 4 vCPUs (AMD EPYC).", "Together these used 1.9 vCPU-hours.", "Its runs, timed or not, include those on its pure end members."]}}